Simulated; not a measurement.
{"formula": "K3LiU3S8", "space_group": "R-3m", "property": "electric field gradients and quadrupole couplings", "method": {"name": "r²SCAN+rVV10", "program": "dft", "known_error": "In our tests on 74 crystals, none a known magnet or with a U, 83 quadrupole couplings lay typically 10% from the measured ones, but small ones can be far off, and in four salts with nearly degenerate d orbitals Fe's Mössbauer splittings were mostly 1.6 to 3 times too large."}, "notes": ["The gradients are for atoms at rest. Vzz is the tensor's principal value of largest size. A coupling is the size of eQVzz/h, for the isotope's tabulated quadrupole moment Q (Stone, IAEA, INDC(NDS)-0833, 2021). A site's number counts its element's sites in the structure's order.", "Spin–orbit coupling is left out, which can move the gradients at and beside U. In our tests it moved some heavy elements' by next to nothing, and Bi's in Bi₂Se₃ by over half.", "The gradients are those of the magnetic state, whose order, uneven filling of the orbitals or slight distortion can give a site a gradient or an asymmetry that the structure's symmetry forbids. Where it makes a site's atoms differ, the largest is given. An NQR line leaves out the hyperfine field of that order, which would split it.", "The remaining notes are on the crystal's structure and ground state.", "A partly filled 5f shell has several states in r²SCAN, and a calculation can end in one that is up to 0.1 eV per atom above the lowest, with another gap and another ranking of the magnetic orders.", "The ground state's moments on uranium are the spins alone, without the orbital moments that spin–orbit coupling brings. The real moments on uranium, and their order, may be quite different, or they may vanish.", "r²SCAN puts the filled 5f levels of uranium too high and the empty ones too low, so the real gap may be much wider than r²SCAN's.", "r²SCAN+rVV10 can choose the wrong magnetic order, or give one to a crystal that really has none."], "caution": "The crystal's structure or ground state is in some doubt; see the notes after the results.", "structure": {"cell": {"a": 8.027, "c": 21.756}, "sites": [["K", "9d", 0.5, 0, 0.5], ["Li", "3a", 0, 0, 0], ["U", "9e", 0.5, 0, 0], ["S", "6c", 0, 0, 0.2642], ["S", "18h", 0.1609, 0.8391, 0.6013]], "relaxed_in": "r²SCAN+rVV10", "starting_structure": "a calculated one from the Alexandria database"}, "values": {"sites": {"K": {"Vzz_1e21_V_per_m2": -1.67, "asymmetry": 0.57, "isotope": "39K", "quadrupole_coupling_size_MHz": 2.43, "highest_NQR_line_MHz": 1.28}, "Li": {"Vzz_1e21_V_per_m2": 0.037, "asymmetry": 0.0, "Vzz_axis": "along c", "isotope": "7Li", "quadrupole_coupling_size_MHz": 0.036, "highest_NQR_line_MHz": 0.018}, "U": {"Vzz_1e21_V_per_m2": null}, "S1": {"Vzz_1e21_V_per_m2": -0.31, "asymmetry": 0.0, "isotope": "33S", "quadrupole_coupling_size_MHz": 0.523, "highest_NQR_line_MHz": 0.262}, "S2": {"Vzz_1e21_V_per_m2": 0.65, "asymmetry": 0.23, "isotope": "33S", "quadrupole_coupling_size_MHz": 1.09, "highest_NQR_line_MHz": 0.55}}}, "ground_state": {"method": "r²SCAN+rVV10", "program": "dft", "energy_above_hull_meV_per_atom": 33, "magnetic_order": "ferromagnetic", "kind_of_order_is_decided_in_this_method": false}, "notes_on_the_results": {"notes": ["In 10²¹ V/m², Vzz comes out as +9.5 (asymmetry 0.31) at U. That isn't given as a value, since the f shell may be partly filled, and this calculation can't be relied on for which of its orbitals are filled.", "The remaining notes are on the crystal's structure and ground state.", "The magnetic order is undecided, since the lowest states are too close to rank with confidence."]}, "run_times": {"this_property": ["r²SCAN+rVV10 single point with electric field gradients (15 atoms, 100 k-points, spin-polarised): 46 s on 16 vCPUs (Intel Xeon)."]}}